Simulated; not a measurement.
{"formula": "Al4GeO8", "space_group": "C2/m", "property": "lattice thermal conductivity", "of": {"temperature_K": 600}, "method": {"name": "the phonons' Boltzmann equation with three-phonon, four-phonon and isotope scattering, and wave-like tunnelling between branches, on forces from r²SCAN", "program": "The DFT code, phono3py 4.13 and FourPhonon 1.3, with our own scripts for the force constants", "known_error": "In our test of r²SCAN near 300 K on 44 crystals that are bonded in three dimensions, it lay typically 13% above single crystals' measured values and 50% above polycrystals', and one in ten was off by a factor of 2."}, "notes": ["The crystal is taken as perfectly ordered, and any mixing of its elements on one kind of site, as in a solid solution, would usually lower the conductivity, and greatly if their masses differ widely.", "The conductivity is a mean over directions, for the perfect lattice as it is at 0 K, whether or not that survives to this temperature.", "The force constants were fitted to the forces in 108 randomly displaced supercells, with Born charges found by perturbation theory with r²SCAN.", "The strongest bonds set the cubic forces' share, which says little of a loosely held atom.", "The carriers' medians are weighted by the heat that each mode carries, and that of the free path needn't be the product of the other two. These medians follow whichever modes still carry the heat, so more scattering can raise them.", "The carriers' speed along a direction is only its part that way, and the figures that name no direction are of the mean.", "Branches are counted from the lowest at each wavevector.", "The phonons' mesh has 850 wavevectors, and a listed mode's share of the heat is that of all its equivalent wavevectors together. The modes nearest Γ also stand for the longer waves that the mesh misses, so their shares, and those of the lowest frequencies, depend on the mesh.", "Tunnelling between branches is in the conductivity, and is left out of the shares of the heat and of the medians.", "The grains' walls are taken to scatter every phonon. The values by axis within one grain have the bulk crystal's tunnelling.", "An element's sites are numbered in the order in which the structure lists them.", "Wavevectors q are in the reciprocal axes of the conventional cell.", "The remaining notes are on the crystal's structure and ground state.", "The gap in r²SCAN is typically 20 to 30% too narrow, by our tests."], "structure": {"cell": {"a": 11.731, "b": 2.911, "c": 9.144, "beta": 124.61}, "sites": [["Al", "4i", 0.2396, 0, 0.6357], ["Al", "4i", 0.4622, 0, 0.2856], ["Ge", "2a", 0, 0, 0], ["O", "4i", 0.1072, 0, 0.69], ["O", "4i", 0.1651, 0, 0.2205], ["O", "4i", 0.3557, 0, 0.5403], ["O", "4i", 0.4386, 0, 0.0773]], "relaxed_in": "r²SCAN", "starting_structure": "a calculated one, made by putting other elements into a structure from the Materials Project or the Crystallography Open Database and relaxing it with the learned potential PET-OMat"}, "values": {"conductivity_W_per_m_K": 12, "conductivity_by_axis_W_per_m_K": {"a": 7.5, "b": 19, "c": 9.0}, "principal_conductivities_W_per_m_K": [7.4, 10, 19], "isotopically_pure_conductivity_W_per_m_K": 12, "conductivity_in_100_nm_grains_W_per_m_K": 9.1, "conductivity_by_axis_within_one_100_nm_grain_W_per_m_K": {"a": 5.4, "b": 15, "c": 6.2}, "frequency_below_which_heat_is_carried_in_100_nm_grains_cm-1": {"50%": 180, "90%": 435}, "percent_of_heat_by_the_lowest_three_branches_in_100_nm_grains": 52, "lattice_thermal_diffusivity_mm2_per_s": 3.3, "isochoric_heat_capacity_MJ_per_m3_K": 3.69, "heat_carriers": {"median_free_path_nm": 17, "median_speed_km_per_s": 4.6, "median_lifetime_ps": 3.6, "percent_of_heat_capacity_that_carries_half_the_heat": 1.5}, "heat_carriers_along_the_best_direction": {"median_speed_km_per_s": 3.7, "median_lifetime_ps": 2.5, "percent_of_heat_capacity_that_carries_half_the_heat": 2.3}, "heat_carriers_along_the_worst_direction": {"median_speed_km_per_s": 3.1, "median_lifetime_ps": 5.4, "percent_of_heat_capacity_that_carries_half_the_heat": 0.42}, "frequency_below_which_heat_is_carried_cm-1": {"50%": 136, "90%": 368}, "percent_of_heat_by_frequency_cm-1": {"0 to 100": 38, "100 to 200": 28, "200 to 300": 18, "300 to 400": 8, "400 to 500": 3, "500 to 600": 3, "over 600": 3}, "percent_of_heat_by_branch": {"1": 17, "2": 25, "3": 20, "4": 5, "5": 5, "6": 3, "7 to 39": 24}, "modes_that_carry_the_most_heat": [{"branch": 2, "at": "q = (0, 1/17, 0)", "equivalent_wavevectors": 2, "frequency_cm-1": 38, "speed_km_per_s": 5.7, "lifetime_ps": 67, "percent_of_heat": 2.6}, {"branch": 3, "at": "q = (1/5, 0, 0)", "equivalent_wavevectors": 2, "frequency_cm-1": 54, "speed_km_per_s": 8.0, "lifetime_ps": 27, "percent_of_heat": 2.0}, {"branch": 3, "at": "q = (0, 1/17, 0)", "equivalent_wavevectors": 2, "frequency_cm-1": 70, "speed_km_per_s": 10, "lifetime_ps": 14, "percent_of_heat": 1.8}, {"branch": 3, "at": "q = (0, 0, 1/5)", "equivalent_wavevectors": 2, "frequency_cm-1": 86, "speed_km_per_s": 9.5, "lifetime_ps": 16, "percent_of_heat": 1.8}, {"branch": 3, "at": "q = (1/5, 1/17, 0)", "equivalent_wavevectors": 4, "frequency_cm-1": 89, "speed_km_per_s": 9.2, "lifetime_ps": 9.3, "percent_of_heat": 1.6}, {"branch": 2, "at": "q = (1/5, 1/17, −1/5)", "equivalent_wavevectors": 4, "frequency_cm-1": 59, "speed_km_per_s": 5.9, "lifetime_ps": 19, "percent_of_heat": 1.4}, {"branch": 2, "at": "q = (1/5, 1/17, 0)", "equivalent_wavevectors": 4, "frequency_cm-1": 52, "speed_km_per_s": 5.7, "lifetime_ps": 20, "percent_of_heat": 1.4}, {"branch": 2, "at": "q = (1/5, 0, 0)", "equivalent_wavevectors": 2, "frequency_cm-1": 37, "speed_km_per_s": 5.3, "lifetime_ps": 39, "percent_of_heat": 1.3}], "heat_capacity_weighted_anharmonic_linewidth_percent_of_frequency": 2.0, "cubic_forces_at_classical_thermal_displacements_percent_of_harmonic": 17, "four_phonon_percent_of_heat_carrying_phonons_scattering": 6, "tunnelling_percent_of_conductivity": 8}, "ground_state": {"method": "r²SCAN", "program": "dft", "energy_above_hull_meV_per_atom": 16, "magnetic_order": "none"}, "notes_on_the_results": {"notes": ["The direction of the lowest principal value lies 7° from a.", "The conductivity would be 6% higher without four-phonon scattering, and unchanged in the relaxation-time approximation.", "Our own correction for the longest sound waves, which phono3py's mesh samples poorly, gives 10% of the conductivity.", "Tunnelling isn't calculated again for the mean values without four-phonon scattering, with one isotope of each element and in grains, but is held at 0.91 W/(m K).", "By the fitted force constants, the lowest optical mode at Γ is 174 cm⁻¹, moving the atoms mostly along b, with 61% of its kinetic energy on Ge, 21% on O and 18% on Al (13% on Al2); and the lowest mode of the waves that double the cell, at the zone-boundary point q = (1, 0, 0), is 90 cm⁻¹, with 45% of its kinetic energy on O (15% on O4 and 15% on O1), 43% on Ge and 11% on Al.", "A separate calculation of its harmonic spectrum, by frozen waves, found no imaginary mode at its own wavevectors."]}, "run_times": {"this_property": ["Drawing of randomly displaced supercells: 2 s on 4 vCPUs (Intel Xeon).", "r²SCAN single point, 48 runs: from 8 s to 19 s (both of those: 65 atoms, 2×2×2 k-mesh) on 16 vCPUs, summing to 8.2 min.", "r²SCAN single point, 64 runs: from 10 s (39 atoms, 2×2×2 k-mesh) to 38 s (39 atoms, 18 k-points) on 4 vCPUs, summing to 19 min.", "r²SCAN DFPT permittivity and Born charges with their ground state (13 atoms, 80 k-points, further k-points of its own for the field's response): 10 s on 16 vCPUs (AMD EPYC).", "phono3py and FourPhonon, phonon Boltzmann transport with three-phonon scattering and randomly sampled four-phonon processes, after a fit of force constants to given forces (13 atoms, 850 three-phonon q-points): 7.2 min on 16 vCPUs (AMD EPYC).", "Together these used 5.4 vCPU-hours."]}}